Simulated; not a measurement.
{"formula": "LiLa2FeO6", "space_group": "R-3", "property": "magnetic ground state among collinear orders", "method": {"name": "r²SCAN+U (U = 2.5 eV on Fe)", "program": "dft", "known_error": "On oxides and halides with a U in our tests, it told rightly whether a magnet has a net moment or is an antiferromagnet in 158 of 184, missed measured ordered moments by 0.3 μB on average, and gave an order to 10 of 11 that really have none. Its competing phases and elements may have used one too. Put on one zero, their energies agreed within 0.13 meV per atom in nine of ten, but about one magnetic run in fifty ended in another state."}, "notes": ["The moments are spins alone, and a site's is that within a sphere whose radius is about 0.4 of its atom's shortest bond.", "In our tests on oxides, the gap in r²SCAN with a U missed measured ones by 0.5 eV on average, and was about as often too wide as too narrow."], "caution": "Some of these results are doubtful; see the notes after them.", "values": {"magnetic_order": "antiferromagnetic", "kind_of_order_is_decided_in_this_method": true, "net_moment_μB_per_formula_unit": 0.0, "site_moments_μB": {"Fe": [2.65, -2.65]}, "list_of_orders": [{"order": "the ground state's order (spins opposed in 2/3 of the Fe–Fe pairs at 5.39 Å)", "energy_meV_per_magnetic_atom": -8.8}, {"order": "spins opposed in all of the Fe–Fe pairs at 5.39 Å", "energy_meV_per_magnetic_atom": -7.8}, {"order": "spins opposed in 1/3 of the Fe–Fe pairs at 5.39 Å", "energy_meV_per_magnetic_atom": -6.2}, {"order": "parallel spins", "energy_meV_per_magnetic_atom": 0}]}, "structure": {"cell": {"a": 5.459, "c": 13.111}, "sites": [["Li", "3a", 0, 0, 0], ["La", "6c", 0, 0, 0.2497], ["Fe", "3b", 0, 0, 0.5], ["O", "18f", 0.0176, 0.4599, 0.2472]], "relaxed_in": "r²SCAN+U (U = 2.5 eV on Fe)", "starting_structure": "a calculated one from the Materials Project"}, "ground_state": {"method": "r²SCAN+U", "program": "dft", "energy_above_hull_meV_per_atom": 0}, "notes_on_the_results": {"notes": ["By their coarse meshes of k-points, the list's energies can be several meV off.", "Spins are opposed in 2/3 of the Fe–Fe pairs at 5.39 Å and in 2/3 at 5.46 Å. The spins form alternating (012) layers, 3.8 Å apart.", "This is the lowest state found from nine collinear starts. The list's distances and energies, per Fe, are from rougher runs with fewer k-points, on the structure relaxed from parallel spins. With the full k-points, and relaxed only where that promised a gain, this state lies 8.8 meV per Fe below parallel spins. Relaxing this order promised next to no gain, so its structure is the one to which the parallel start relaxed. The list leaves out the state without moments, which lies at +2778."]}}